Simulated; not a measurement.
{"formula": "V5Cr4Zn", "space_group": "P4/mmm", "property": "relaxed structure and formation energy", "method": {"name": "r²SCAN", "program": "dft", "known_error": "On magnetic metals in our tests, it missed measured formation enthalpies by 0.08 eV per atom and volumes by 2% on average. Its competing phases and elements may have used any of our builds. Put on one zero, their energies agreed within 0.13 meV per atom in nine of ten, but about one magnetic run in fifty ended in another state."}, "notes": ["A learned potential took the relaxation's first steps, and DFT finished it. No distortion of lower symmetry was looked for, except any that an order of spins or orbitals brings, so the crystal may be unstable against one.", "The hull is built from a list of measured and predicted phases of these elements, in the same method. Most of those were relaxed by a learned potential and then loosely by DFT, which in a few left the potential's cell as it was.", "In our tests the cohesive energies of 22 transition metals missed by 0.4 eV per atom on average, and a compound carries its elements' errors in proportion.", "The states at the Fermi level are averaged over about 0.1 eV.", "A label such as V1 counts that element's sites, in the structure's order.", "The formation energy is relative to bcc V, antiferromagnetic bcc Cr and hcp Zn.", "Our list of phases has no other structure of this formula, so none was compared.", "r²SCAN puts the magnetic metals Cr, Fe and Co too low in energy beside many of their compounds, so one that has been made can seem unstable, most of all where that element is among its competing phases. In our tests, the formation energies of CoSb, Co₂P, Zr₂Co, HfCo₂, FeGe, FeSi and Cr₃Si lay about 0.1 to 0.2 eV per atom above measured ones, but those of Pt's alloys with Cr or Fe (CrPt₃, FePt, FePt₃ and Fe₃Pt) lay about as far below.", "r²SCAN can give a metal moments that are too large, or that the real one lacks, and can choose the wrong order."], "values": {"formation_energy_eV_per_atom": 0.024, "energy_above_hull_meV_per_atom": 43, "cohesive_energy_eV_per_atom": 3.85, "band_gap_eV": 0.0, "states_at_fermi_level_per_eV_per_atom": 0.83, "unenhanced_sommerfeld_coefficient_mJ_per_K2_per_mol_of_atoms": 1.96, "density_g_per_cm3": 6.77, "volume_Å3_per_atom": 12.95, "magnetic_order": "antiferromagnetic", "kind_of_order_is_decided_in_this_method": true, "net_moment_μB_per_formula_unit": 0.0, "dimensions_of_bonding": 3, "is_polar": false, "nearest_neighbours_Å": {"V–Cr": 2.49, "V–Zn": 2.64}, "neighbours": {"V1": "8 Cr at 2.56 Å and 6 V (2 at 2.93 and 4 at 2.97 Å)", "V2": "8 Cr (4 at 2.56 and 4 at 2.57 Å) and 6 V (1 at 2.82, 1 at 2.93 and 4 at 2.97 Å)", "V3": "4 Cr at 2.49 Å, 4 Zn at 2.64 Å and 6 V (1 at 2.82, 4 at 2.97 and 1 at 3.18 Å)", "Cr1": "8 V at 2.56 Å and 6 Cr (1 at 2.92, 1 at 2.94 and 4 at 2.97 Å)", "Cr2": "8 V (4 at 2.49 and 4 at 2.57 Å), 1 Zn at 2.94 Å and 5 Cr (1 at 2.94 and 4 at 2.97 Å)", "Zn": "8 V at 2.64 Å, 2 Cr at 2.94 Å and 4 Zn at 2.97 Å"}, "energy_above_that_mixture_meV_per_atom": 43}, "structure": {"cell": {"a": 2.971, "c": 14.677}, "sites": [["V", "1a", 0, 0, 0], ["V", "2g", 0, 0, 0.1994], ["V", "2g", 0, 0, 0.3916], ["Cr", "2h", 0.5, 0.5, 0.0996], ["Cr", "2h", 0.5, 0.5, 0.2999], ["Zn", "1d", 0.5, 0.5, 0.5]], "relaxed_in": "r²SCAN", "before_relaxation": {"source": "a calculated one from the Alexandria database", "space_group": "P4/mmm", "cell": {"a": 2.943, "c": 14.66}, "sites": [["V", "1a", 0, 0, 0], ["V", "2g", 0, 0, 0.1973], ["V", "2g", 0, 0, 0.3887], ["Cr", "2h", 0.5, 0.5, 0.0984], ["Cr", "2h", 0.5, 0.5, 0.2981], ["Zn", "1d", 0.5, 0.5, 0.5]]}}, "run_times": {"relaxation_and_ground_state": ["The learned potential PET-OMat, first guess at the structure, which DFT may not use (10 atoms): 7 s on 4 vCPUs (AMD EPYC).", "r²SCAN single point, 3 runs (10 atoms, spin-polarised): from 32 s (64 k-points) to 99 s (392 k-points, light settings) on 4 vCPUs (AMD EPYC), summing to 3.3 min.", "r²SCAN relaxation, 3 runs (spin-polarised): from 20 s (10 atoms, 288 k-points, 9 steps) to 22 s (20 atoms, 162 k-points, 5 steps) on 16 vCPUs (AMD EPYC), summing to 64 s.", "r²SCAN single point, 83 runs (10 atoms): from 11 s (507 k-points, light settings) to 2.5 min (507 k-points, spin-polarised, light settings) on 4 vCPUs (AMD EPYC), summing to 80 min.", "r²SCAN single point, 8 runs (20 atoms, spin-polarised): from 7 s (196 k-points, light settings) to 26 s (338 k-points) on 16 vCPUs (AMD EPYC), summing to 2.1 min.", "r²SCAN single point with band energies (20 atoms, 338 k-points, bands at 126 k-points, spin-polarised): 49 s on 16 vCPUs (AMD EPYC).", "Together these used 6.6 vCPU-hours."]}}